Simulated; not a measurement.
{"formula": "Pd2CuZn", "space_group": "P4/mmm", "property": "relaxed structure and formation energy", "method": {"name": "r²SCAN", "program": "dft", "known_error": "On alloys and other crystals with few anions or none in our tests, it missed measured formation enthalpies by 0.05 eV per atom and volumes by 1.5% on average. Its competing phases and elements may have used any of our builds. Put on one zero, their energies agreed within 0.13 meV per atom in nine of ten, but about one magnetic run in fifty ended in another state."}, "notes": ["A learned potential took the relaxation's first steps, and DFT finished it. No distortion of lower symmetry was looked for, except any that an order of spins or orbitals brings, so the crystal may be unstable against one.", "The hull is built from a list of measured and predicted phases of these elements, in the same method. Most of those were relaxed by a learned potential and then loosely by DFT, which in a few left the potential's cell as it was.", "In our tests the cohesive energies of 22 transition metals missed by 0.4 eV per atom on average, and a compound carries its elements' errors in proportion.", "The states at the Fermi level are averaged over about 0.1 eV.", "The formation energy is relative to fcc Pd (ferromagnetic in r²SCAN, unlike the real metal; the moments lower that metal by about 10 meV per Pd atom), fcc Cu and hcp Zn."], "values": {"formation_energy_eV_per_atom": -0.406, "energy_above_hull_meV_per_atom": 15, "cohesive_energy_eV_per_atom": 3.8, "band_gap_eV": 0.0, "states_at_fermi_level_per_eV_per_atom": 0.18, "unenhanced_sommerfeld_coefficient_mJ_per_K2_per_mol_of_atoms": 0.42, "density_g_per_cm3": 10.5, "volume_Å3_per_atom": 13.51, "magnetic_order": "none", "dimensions_of_bonding": 3, "is_polar": false, "nearest_neighbours_Å": {"Pd–Cu": 2.6, "Pd–Zn": 2.6}, "neighbours": {"Pd": "4 Cu at 2.60 Å, 4 Zn at 2.60 Å and 6 Pd (2 at 2.99 and 4 at 3.01 Å)", "Cu": "8 Pd at 2.60 Å, 2 Zn at 2.99 Å and 4 Cu at 3.01 Å", "Zn": "8 Pd at 2.60 Å, 2 Cu at 2.99 Å and 4 Zn at 3.01 Å"}, "lowest_mixture_of_other_formulas": [{"formula": "Pd3Cu2Zn", "space_group": "P-3m1", "share_of_atoms": 0.6, "formation_energy_eV_per_atom": -0.336, "structure_is_by_analogy": true}, {"formula": "Pd4CuZn3", "space_group": "I4/mmm", "share_of_atoms": 0.4, "formation_energy_eV_per_atom": -0.506, "structure_is_from": "Alexandria"}], "energy_above_that_mixture_meV_per_atom": -2}, "structure": {"cell": {"a": 3.006, "c": 5.982}, "sites": [["Pd", "2g", 0, 0, 0.2498], ["Cu", "1c", 0.5, 0.5, 0], ["Zn", "1d", 0.5, 0.5, 0.5]], "relaxed_in": "r²SCAN", "before_relaxation": {"source": "a calculated one from the Open Quantum Materials Database", "space_group": "P4/mmm", "cell": {"a": 3.043, "c": 6.053}, "sites": [["Pd", "2g", 0, 0, 0.2495], ["Cu", "1c", 0.5, 0.5, 0], ["Zn", "1d", 0.5, 0.5, 0.5]]}}, "notes_on_the_results": {"notes": ["The crystal lies 15 meV per atom above another structure of this formula, one from the Materials Project in space group Fm-3m. That structure has a formation energy of −0.421 eV per atom and 13.5 Å³ per atom, and is listed with 4 atoms in its primitive cell. On its own mesh of k-points, that structure's gap is zero in r²SCAN.", "No lower state came from starting with parallel spins."]}, "run_times": {"relaxation_and_ground_state": ["The learned potential PET-MAD, first guess at the structure, which DFT may not use (4 atoms): 9 s on 4 vCPUs (Intel Xeon).", "r²SCAN single point, 4 runs (4 atoms): from 5 s (576 k-points, light settings) to 7 s (576 k-points, spin-polarised, light settings) on 4 vCPUs (Intel Xeon), summing to 24 s.", "r²SCAN relaxation (4 atoms, 648 k-points, 4 steps): 9 s on 4 vCPUs (Intel Xeon).", "r²SCAN relaxation (4 atoms, 3,872 k-points, 4 steps): 12 s on 16 vCPUs (AMD EPYC).", "r²SCAN single point with band energies (4 atoms, 810 k-points, bands at 364 k-points): 8 s on 4 vCPUs (Intel Xeon).", "Together these used 6.5 vCPU-minutes."]}}